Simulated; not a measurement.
{"formula": "Rb2Mn3Se4", "space_group": "Ibam", "property": "lattice thermal conductivity", "of": {"temperature_K": 600}, "method": {"name": "the phonons' Boltzmann equation with three-phonon, four-phonon and isotope scattering but none by spins, and wave-like tunnelling between branches, on forces from r²SCAN+rVV10", "program": "The DFT code, phono3py 4.13 and FourPhonon 1.3, with our own scripts for the force constants", "known_error": "In our tests near 300 K, some in PBEsol, crystals that were too anharmonic for this method or had imaginary modes came out at 0.3 to 4 times the measured value."}, "notes": ["The crystal is taken as perfectly ordered, and any mixing of its elements on one kind of site, as in a solid solution, would usually lower the conductivity, and greatly if their masses differ widely.", "The forces are those of the antiferromagnetic state that was calculated, at 0 K. Heat that the spins carry is left out, and so is their scattering of phonons. That scattering would lower the lattice's part, above all where the spins are disordered. In our test at 300 K, MnF₂, MnO and MnTe, and NiO and Fe₂O₃ with a U, came out at 0.7 to 1.4 times their measured conductivities, but Cr₂O₃ at 3.4 times.", "An element's sites are numbered in the order in which the structure lists them.", "Wavevectors q are in the reciprocal axes of the conventional cell.", "The remaining notes are on the crystal's structure and ground state.", "Without a U, the gap in r²SCAN+rVV10 of a compound with moments on an open d shell can be several times too narrow.", "r²SCAN+rVV10 can choose the wrong magnetic order, or give one to a crystal that really has none."], "caution": "Some of these results are doubtful; see the notes after them.", "structure": {"cell": {"a": 5.946, "b": 11.679, "c": 14.033}, "sites": [["Rb", "8j", 0.2346, 0.3782, 0], ["Mn", "4a", 0, 0, 0.25], ["Mn", "8g", 0, 0.2601, 0.25], ["Se", "16k", 0.2309, 0.1308, 0.1451]], "relaxed_in": "r²SCAN+rVV10", "starting_structure": "a calculated one from the Materials Project"}, "values": {"conductivity_W_per_m_K": null}, "ground_state": {"method": "r²SCAN+rVV10", "program": "dft", "energy_above_hull_meV_per_atom": 0, "magnetic_order": "antiferromagnetic"}, "notes_on_the_results": {"notes": ["The conductivity isn't settled, since in displacements as large as thermal motion's at 600 K the cubic forces are 33.4% of the harmonic ones, and we trust force constants of the lattice at rest only up to 30%. Its phonons' widths are on average 4.2% of their frequencies. The fitted force constants give no imaginary phonon.", "The solution itself came to 0.72 W/(m K), as a mean over directions. That and the figures below may be far off, and count as no values. In our tests, crystals that were too anharmonic mostly came out at 0.4 to 0.9 times their measured conductivities, but CuI at 4 times. The force constants were fitted to the forces in 78 randomly displaced supercells, with Born charges found by perturbation theory with PBEsol+U, on the crystal as relaxed in that, with a U of 3.9 eV on Mn.", "By direction, the solution came to 0.83 W/(m K) along a, 0.81 along b and 0.52 along c.", "The heat capacity is 1.51 MJ/(m³ K). In displacements as large as classical thermal motion's, the cubic forces are 33% of the harmonic ones. The strongest bonds set that figure, which says little of a loosely held atom. Over all the modes, most of which carry little heat, the phonons' widths are on average 4.2% of their frequencies, and would be 2.3% without four-phonon scattering. Four-phonon collisions make 25% of the scattering of those that carry the heat.", "Half of the heat is carried by phonons below 39 cm⁻¹, and nine tenths below 111, in a spectrum that reaches 263. Half is carried by free paths of over 6.9 nm, in modes that hold 1.7% of the heat capacity. Half is carried by phonons that are faster than 1.6 km/s, and half by those that live longer than 4.2 ps. These medians follow whichever modes still carry the heat, so more scattering can raise them.", "By frequency, in steps of 20 cm⁻¹ from zero, the shares of the heat are 18, 34, 26, 7, 4, 2, 2, 2, 1 and 1%, with 4% above 200. By branch, counted from the lowest at each wavevector, the first 6 carry 17, 22, 25, 6, 4 and 1%, and the other 48 together 25%.", "These are the 8 modes with the largest shares of the heat on this mesh of 450 wavevectors, each with its number of equivalent wavevectors, its frequency, speed and lifetime, and their joint share: branch 3 at q = (1/9, 1/5, 0), ×4, 29 cm⁻¹, 3.3 km/s, 9.7 ps, 2.3%; branch 2 at q = (0, 1/5, 0), ×2, 12 cm⁻¹, 2.0 km/s, 42 ps, 2.2%; branch 3 at q = (0, 0, 1/5), ×2, 15 cm⁻¹, 3.1 km/s, 22 ps, 2.2%; branch 3 at q = (1/9, 1/5, 1/5), ×8, 32 cm⁻¹, 3.1 km/s, 5.6 ps, 2.1%; branch 3 at q = (0, 1/5, 0), ×2, 19 cm⁻¹, 3.3 km/s, 13 ps, 1.9%; branch 2 at q = (1/9, 0, 0), ×2, 13 cm⁻¹, 2.0 km/s, 32 ps, 1.9%; branch 1 at q = (0, 1/5, 1/5), ×4, 13 cm⁻¹, 1.8 km/s, 29 ps, 1.9%; branch 3 at q = (1/9, 0, 0), ×2, 21 cm⁻¹, 3.3 km/s, 11 ps, 1.7%. The modes nearest Γ also stand for the longer waves that the mesh misses, so their shares, and those of the lowest frequencies, depend on the mesh. The four-phonon rates are sampled at random, so the lifetime and share of a mode that is scattered mostly that way can be far off.", "It would be 34% higher without four-phonon scattering, the same with one isotope of each element, and the same by relaxation times, which treat every collision as resisting the flow. Tunnelling between modes gives 23% of it, or 0.16 W/(m K), which is left out of the shares of the heat above. Our own correction for the longest sound waves, which phono3py's mesh samples poorly, gives 8% of the conductivity. In grains of 100 nm, whose walls scatter every phonon, it is 0.65 W/(m K), or 90% as much. That includes 0.16 W/(m K) of tunnelling, which was calculated again with the walls' scattering added to the modes' widths. Of the heat in those grains, tunnelling aside, half is carried below 41 cm⁻¹ and nine tenths below 126, and the lowest three branches carry 59%. With tunnelling, the conductivity within such a grain is 0.76 W/(m K) along a, 0.73 along b and 0.46 along c. Tunnelling isn't calculated again for the mean values without four-phonon scattering and with one isotope of each element, but is held at 0.16 W/(m K).", "By the fitted force constants, the lowest optical mode at Γ is 52 cm⁻¹, with 54% of its kinetic energy on Se, 30% on Rb and 16% on Mn (15% on Mn1); and the lowest mode of the waves that double the cell, at q = (0, 1/2, 1/2), is 31 cm⁻¹, with 50% of its kinetic energy on Se, 28% on Rb and 21% on Mn (15% on Mn2). Under 40 cm⁻¹ the fit can be off by tens of cm⁻¹, and can hide a weak instability. A mode can be low because its atoms are heavy, so these shares needn't show which atom is held most loosely.", "At 600 K its phonons are strongly damped. Heat then also shifts their frequencies, which is left out, and can change the value by a third or more.", "A separate calculation of its harmonic spectrum, by frozen waves, found no imaginary mode at its own wavevectors."]}, "run_times": {"this_property": ["Drawing of randomly displaced supercells: 2 s on 4 vCPUs (AMD EPYC).", "r²SCAN+rVV10 single point, 82 runs (spin-polarised): from 20 s (54 atoms, 4 k-points) to 2.8 min (90 atoms, 9 k-points) on 16 vCPUs, summing to 72 min.", "PBEsol+U single point, 2 runs (18 atoms, spin-polarised): 27 s (24 k-points) and 66 s (80 k-points) on 4 vCPUs (AMD EPYC).", "PBEsol+U relaxation (18 atoms, 24 k-points, spin-polarised, 5 steps): 19 s on 16 vCPUs (AMD EPYC).", "PBEsol+U single point with band energies, 3 runs (18 atoms, 80 k-points, spin-polarised): from 27 s (bands at 11 k-points) to 52 s (bands at 58 k-points) on 16 vCPUs, summing to 1.8 min.", "PBEsol+U DFPT permittivity and Born charges with their ground state (18 atoms, 45 k-points, further k-points of its own for the field's response, spin-polarised): 2.1 min on 16 vCPUs (AMD EPYC).", "phono3py and FourPhonon, phonon Boltzmann transport with three-phonon scattering and randomly sampled four-phonon processes, after a fit of force constants to given forces (18 atoms, 450 three-phonon q-points): 3.7 min on 16 vCPUs (AMD EPYC).", "Together these used 22 vCPU-hours."]}}